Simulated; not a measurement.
{"formula": "Zn2SiO4", "space_group": "Pnma", "property": "point defect", "of": {"defect": "Zn on Si's site"}, "method": {"name": "HSE06 supercell at one k-point, with the atoms held where r²SCAN left them after a search in PBEsol, and corrected for its size", "program": "VASP 6.6.1, with our DFT code for the band gap and the permittivities, and pydefect 0.10.1 for the correction", "known_error": "This sort of defect wasn't checked systematically, but donors' levels deeper than 0.1 eV were 0.3 eV from measured ones on average, and anion vacancies' 0.5 eV; it binds localised holes less deeply than our study in r²SCAN, by up to 2 eV in the widest gaps."}, "notes": ["Charges from +2 to −2 were calculated, in a supercell of 112 atoms whose images lie 12.1 Å apart. There, at one mean-value k-point, away from Γ, VASP relaxed 18 defect structures with PBEsol, and then, with r²SCAN, the best at each charge that the defect held. A relaxation stops, often at its first step in the second functional, once it is predicted to gain under 4 meV more in the first or 8 meV in the second, and that gain is counted. One that runs out of steps may have up to 50 meV left. The size correction (after Kumagai and Oba) uses a static permittivity of 6.2 to 6.8 by axis.", "Each charge's spin was chosen at a k-point that splits degenerate levels, and in PBEsol unless another came close there, so a higher one may be the true one. Only the nearest neighbours are listed, so longer bonds may be left out.", "The remaining notes are on the crystal's structure and ground state.", "The measured crystal that matches it was made under high pressure, and may be only metastable at normal pressure.", "A real form can lie above another if it is made at high pressure or temperature. DFT can also misrank two forms, as r²SCAN puts rutile above anatase, and hcp Co above bcc.", "The gap in r²SCAN is typically 20 to 30% too narrow, by our tests."], "caution": "Some of these results are doubtful; see the notes after them.", "structure": {"cell": {"a": 10.279, "b": 6.657, "c": 5.064}, "sites": [["Zn", "8d", 0.156, 0.0004, 0.1755], ["Si", "4c", 0.4079, 0.25, 0.1767], ["O", "4c", 0.0606, 0.25, 0.2383], ["O", "4c", 0.3878, 0.25, 0.8567], ["O", "8d", 0.1629, 0.5497, 0.795]], "relaxed_in": "r²SCAN", "starting_structure": "a measured one from the Crystallography Open Database"}, "values": {"host_band_gap_eV": 4.71, "stable_charges": null, "transition_levels": [{"charges": "0/-1", "above_valence_band_eV": null, "below_conduction_band_eV": null}, {"charges": "-1/-2", "above_valence_band_eV": 2.73, "below_conduction_band_eV": 1.98}]}, "ground_state": {"method": "r²SCAN", "program": "our DFT code", "energy_above_hull_meV_per_atom": 14, "magnetic_order": "none"}, "notes_on_the_results": {"notes": ["VASP then ran HSE06 on four of the defect's structures and on the perfect cell, with the atoms held. Those are the states that were stable in r²SCAN or might become so, and the hybrid hasn't tested any other charge. The valence-band top is the perfect cell's highest level, moved by r²SCAN's step from its k-point to the true top, and the gap of 4.7 eV is HSE06's by our DFT code.", "The study in r²SCAN has these doubts. At a charge of 0 the second hole comes out 1.43 eV less deep than the first, but from plain r²SCAN, which tends to spread such carriers. So that charge may well lie lower, and its energy and levels aren't settled. That charge may be the lowest in mid-gap, so the energy there isn't settled. By this method a hole also traps itself in the perfect crystal, by 0.57 eV, so no more than the rest of its depth binds it to the defect. The hybrid ran only on its structures, so a level beside a charge of 0 isn't settled here either.", "As the Fermi level rises through the gap, the defect's charge seems to go from 0 to −1, then −2. (0/−1) isn't settled, and came out 1.70 eV above the valence-band top and 3.01 eV below the conduction-band bottom. (−1/−2) lies 2.73 eV above the valence-band top and 1.98 eV below the conduction-band bottom. No positive state was found to be stable in the gap.", "Counting from the valence-band top, the study from r²SCAN's energies, in the same gap, has (0/−1) unsettled at 1.77 eV; (−1/−2) at 3.20 eV. That study's energy at a charge of −1 isn't plain r²SCAN's, whose self-interaction tends to spread a carrier. The trapped hole's energy is taken from its orbital, as calculated in the same structure without that carrier. Not all of that study's levels are settled.", "At a charge of −2, it has 4 O at 1.89 to 1.95 Å, where Si had 4 O at 1.63 Å. At a charge of −1, with one unpaired electron and 92% of the atoms' spin on two O, it has 4 O at 1.85 to 1.92 Å, where Si had 4 O at 1.63 Å, and lies 0.3 Å off the site. At a charge of 0, with two unpaired electrons and 87% of the atoms' spin on four O, it has 4 O at 1.82 to 1.92 Å, where Si had 4 O at 1.63 Å, and lies 0.4 Å off the site.", "With self-interaction taken out, the study in r²SCAN traps a hole 3.20 eV from the valence-band top, at a charge of −1. Methods can differ by half an eV or more on such a carrier, even on one structure.", "At a charge of +1, r²SCAN's own state would be stable. It is left out, since this method can't put a further hole's energy on the same footing as the trapped first one's, so the defect may well turn positive.", "HSE06 often makes so wide a gap too narrow, by a few tenths of an eV or, in the widest, by over 2 eV, so levels may lie further from one edge or both than is given, and one just inside the true gap may be missed.", "The remaining notes are on the crystal's structure and ground state.", "The crystal lies 14 meV per atom above another structure of this formula, a measured one (COD 9007627) in space group R-3."]}, "run_times": {"this_property": ["Our DFT code, r²SCAN single point (28 atoms, 36 k-points): 15 s on 4 vCPUs (AMD EPYC).", "Our DFT code, HSE06 single point (28 atoms, 18 k-points): 49 s on 16 vCPUs (AMD EPYC).", "Our DFT code, r²SCAN single point with band energies (28 atoms, 64 k-points, bands at 4 k-points): 20 s on 4 vCPUs (AMD EPYC).", "Our DFT code, r²SCAN DFPT Γ-point phonons, permittivity and Born charges with their ground state (28 atoms, 36 k-points, further k-points of its own for the field's response): 82 s on 16 vCPUs (AMD EPYC).", "pydefect, finite-size charge corrections, 30 runs: 2 to 4 s each on 4 vCPUs (AMD EPYC), summing to 81 s.", "Its runs, timed or not, include those on the perfect crystal, and the semilocal search for the defect's structures."]}}